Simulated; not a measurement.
{"formula": "Rb3LiCe2Se6", "space_group": "C2/m", "property": "orbital make-up of the electronic states", "method": {"name": "r²SCAN+rVV10, with Löwdin's projections of the states", "program": "our DFT code", "known_error": "In our tests on 61 crystals, our DFT code and VASP agreed within 0.05 eV on a centre and 1 point on a share nine times in ten, but another choice of orbitals often changes a share by 10 to 60% of itself, and typically moves a centre by 0.1 eV, or by 0.3 for an early metal's d and 0.7 for a metal's p."}, "notes": ["Our DFT code projects the states on free atoms' orbitals, made orthogonal by Löwdin's method, and our own script averages over energy, so counts and shares are approximate.", "A shell's centre is the mean energy of the middle 80% of its filled states, over all its element's atoms, and its marks are the means around their 10% and 90% points. Its count includes its share of the bonds, so a formally empty shell has one too.", "Energies are from the valence-band top, and states are counted down to −12 eV, or −17 for Rb 4p, Ce 5d and Se 4p. A shell may have gaps between its marks, so its centre is a mean and needn't be a level. Weight in a distant band can pull a mark far out, and the centre too.", "The shares of the highest filled and the lowest empty state are means over any states that are degenerate with them. Those within 0.3 eV can differ, since a flatter band nearby can outweigh that state.", "The rest of the states lies in shells that aren't named, such as most elements' outer s, or in no orbital, as between the atoms. Most metals' empty p shells aren't projected on, so their neighbours' counts and shares take in part of that weight.", "The d shell of Ce is wide enough to take in part of the neighbours' states, so its weight in the filled states can be too high.", "These states are calculated without spin–orbit coupling, which would split Ce 4f, Rb 4p and Se 4p.", "The remaining notes are on the crystal's structure and ground state.", "r²SCAN leaves the 4f electron of trivalent Ce at the Fermi level, which can make an insulator a metal. A partly filled 4f shell has several states in r²SCAN, and a calculation can end in one that is up to 0.1 eV per atom above the lowest.", "The gap in r²SCAN+rVV10 is typically 20 to 30% too narrow, by our tests."], "caution": "The crystal's structure or ground state is in some doubt; see the notes after the results.", "values": {"filled_shells": {"Rb 4p": {"electrons_per_atom": 6.0, "centre_eV": -10.12, "lower_mark_eV": -10.6, "upper_mark_eV": -9.9}, "Ce 5d": {"electrons_per_atom": 2.1, "centre_eV": null, "lower_mark_eV": null, "upper_mark_eV": -0.7}, "Ce 4f": {"electrons_per_atom": 1.0, "centre_eV": -0.38, "lower_mark_eV": -1.1, "upper_mark_eV": -0.1}, "Se 4p": {"electrons_per_atom": 4.8, "centre_eV": -0.99, "lower_mark_eV": -2.0, "upper_mark_eV": -0.2}}, "shares_within_0.3_eV_of_the_valence_band_top_percent": {"Se 4p": 82, "Ce 4f": 13, "Ce 5d": 2, "the rest": 2}, "shares_within_0.3_eV_of_the_conduction_band_bottom_percent": {"Ce 4f": 97, "Se 4p": 2, "Ce 5d": 1, "the rest": 1}, "shares_of_the_highest_filled_state_percent": {"Se 4p": 81, "Ce 4f": 16, "Ce 5d": 1, "the rest": 2}, "shares_of_the_lowest_empty_state_percent": {"Ce 4f": 100}}, "structure": {"cell": {"a": 7.369, "b": 12.775, "c": 8.189, "beta": 107.26}, "sites": [["Rb", "2a", 0, 0, 0], ["Rb", "4g", 0, 0.3405, 0], ["Li", "2d", 0, 0.5, 0.5], ["Ce", "4h", 0, 0.1672, 0.5], ["Se", "4i", 0.2213, 0, 0.6926], ["Se", "8j", 0.2386, 0.327, 0.6977]], "relaxed_in": "r²SCAN+rVV10", "starting_structure": "a calculated one from the Alexandria database"}, "ground_state": {"method": "r²SCAN+rVV10", "program": "our DFT code", "energy_above_hull_meV_per_atom": 33, "magnetic_order": "none"}, "notes_on_the_results": {"notes": ["Part of Ce 5d lies far down, among the s bands, which pull its lower mark down to −10.7 eV, and can pull its centre too, which comes out at −2.39 eV, so neither is given as a value.", "The highest energy at which Rb 4p holds most of the states is −9.66 eV, and the next band begins 7.25 eV above that.", "The remaining notes are on the crystal's structure and ground state.", "Its Ce comes out tetravalent, with no moment, which is doubtful in a compound without N, O, F or Cl: in our tests Ce was trivalent in all 30 such compounds that had a gap and a measured structure, though most of their formulas ask for that. So the real crystal, if it exists, may have moments on Ce, and then a narrower gap or none, whatever the method's usual error."]}, "run_times": {"this_property": ["Our DFT code, r²SCAN+rVV10 single point with density of states (12 atoms, 4×4×4 k-mesh, 567-point k-mesh for the density of states): 36 s on 16 vCPUs (AMD EPYC)."]}}